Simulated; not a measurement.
{"formula": "Zr4Ir2N", "space_group": "Fd-3m", "property": "surface energy and work function", "of": {"face": "(1 0 0)", "terminations": ["half a plane of Zr, with Zr at 0.82 Å beneath it as cut", "half a plane of Zr, with Zr at 0.82 Å beneath it as cut"]}, "method": {"name": "r²SCAN on a slab", "program": "dft", "known_error": "In our r²SCAN tests, work functions were 0.2 eV too low on average and up to 0.7 (37 faces of 16 crystals), and five elements' mean surface energies within 21% of measurement; compounds' are untested."}, "notes": ["The surface stress is rough: in our test on one face of a metal, it went from 0.8 to 1.9 N/m with the mesh and the thickness.", "The cut leaves half of one plane on each side, and a face that ends in a whole plane can have very different values.", "The cut breaks 28.5 Zr–Zr (3.23 to 3.32 Å), 20.7 Zr–Ir (2.75 to 3.22 Å), 5.2 Ir–Ir (3.19 Å) and 5.2 Zr–N (2.31 Å) bonds per nm², for the two new faces together.", "The slab's two sides end in the same planes, but their atoms may lie differently, so its energy and stress are their means, and any pair of numbers has one for each.", "The slab is bare and stoichiometric. A learned potential (PET-OMat) chose its cut and starting positions, from which r²SCAN relaxed it, with its middle held. A reconstruction may have been missed, and no other thickness was tried.", "The values leave out spin–orbit coupling."], "values": {"mean_surface_energy_J_per_m2": 2.16, "work_function_eV": [3.35, 3.25], "mean_tensile_surface_stress_averaged_over_directions_N_per_m": 2.0, "outer_atoms_move_out_from_slab_middle_A": [{"Zr": -0.24}, {"Zr": -0.22}]}, "structure": {"origin_choice": 2, "cell": {"a": 12.423}, "sites": [["Zr", "16c", 0, 0, 0], ["Zr", "48f", 0.4414, 0.125, 0.125], ["Ir", "32e", 0.2159, 0.2159, 0.2159], ["N", "16d", 0.5, 0.5, 0.5]], "relaxed_in": "r²SCAN", "starting_structure": "a calculated one from the Materials Project", "slab": {"atoms": 56, "thickness_A": 12.4, "surface_cell": {"a": 8.78, "b": 8.78, "gamma": 90.0}}}, "ground_state": {"method": "r²SCAN", "program": "dft", "energy_above_hull_meV_per_atom": 0, "magnetic_order": "none"}, "notes_on_the_results": {"notes": ["Another cut of this face gives 2.16 J/m², as the mean of its two sides.", "Another cut of this face gives 2.17 J/m²."]}, "run_times": {"this_property": ["The learned potential PET-OMat, first guess at the structure, which DFT may not use (28 atoms): 14 s on 4 vCPUs (AMD EPYC).", "The learned potential PET-OMat, screening and relaxations of candidate slabs, 4 runs: from 80 s (at most 112 atoms, 1 face) to 2.8 min (at most 112 atoms, 6 faces) on 16 vCPUs, summing to 9.2 min.", "r²SCAN relaxation in a fixed cell, 2 runs (cell with vacuum, 7 steps): 73 s (56 atoms, 25 k-points) and 3.0 min (84 atoms, 15 k-points) on 16 vCPUs (AMD EPYC).", "r²SCAN relaxation in a fixed cell (56 atoms, 25 k-points, cell with vacuum, 8 steps): 9 s on one H100 GPU.", "r²SCAN single point, 4 runs: from 3.1 min (28 atoms, 539 k-points) to 5.0 min (28 atoms, 525 k-points) on 4 vCPUs, summing to 15 min.", "r²SCAN single point, 2 runs (cell with vacuum): 2.7 min (84 atoms, 35 k-points) and 2.8 min (56 atoms, 49 k-points) on 16 vCPUs (AMD EPYC).", "r²SCAN relaxation in a fixed cell (56 atoms, 25 k-points, cell with vacuum, 7 steps): 2.1 min on 16 vCPUs (AMD EPYC).", "r²SCAN relaxation in a fixed cell (56 atoms, 25 k-points, cell with vacuum, 9 steps): 7 s on one H100 GPU.", "r²SCAN single point, 2 runs (56 atoms, 49 k-points, cell with vacuum): 66 to 91 s each on 16 vCPUs (AMD EPYC).", "Together these used 7.3 vCPU-hours and 17 s of an H100.", "These runs were for 5 cuts of its faces together."]}}